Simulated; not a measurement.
{"material": "amorphous Sb₂₃Ge₇S₅₀Se₂₀", "nominal_atomic_percent": {"Ge": 7.0, "S": 50.0, "Sb": 23.0, "Se": 20.0}, "how_its_cells_were_made": "A learned potential (a NEP) cooled 6 melts of about 100 atoms (starting temperature 1200 K) at 0.7 K/ps, under 0.3 GPa, and another, PET-MAD, annealed them. VASP, in r²SCAN+rVV10 without spin, then relaxed each glass's atoms and volume at 0 K. The melts were cooled under a load, which was chosen to bring six trial glasses near their measured densities. So fast a quench leaves more disorder than a real glass has, and the composition may really crystallise or unmix.", "cell": "Number 2 of 6. One cell's values scatter about the glass's.", "atoms_in_the_cell": {"Ge": 7, "S": 51, "Sb": 24, "Se": 20}, "structure": {"method": "A learned potential's quench, last relaxed in r²SCAN+rVV10 by our DFT code.", "cubic_cell_side_angstrom": 14.432, "positions_angstrom": {"Ge": [[7.69, 5.67, 12.14], [5.36, 14.2, 13.74], [3.24, 6.23, 1.75], [3.25, 8.85, 9.93], [7.24, 7.15, 5.67], [9.66, 9.4, 6.8], [4.91, 8.65, 3.25]], "S": [[14.4, 6.52, 9.07], [12.89, 9.3, 11.13], [9.6, 13.48, 1.77], [10.45, 9.48, 4.75], [8.44, 11.28, 6.93], [5.01, 5.14, 0.86], [12.3, 0.02, 9.29], [14.16, 6.39, 4.04], [7.11, 13.82, 4.79], [12.59, 6.62, 2.76], [5.67, 5.43, 8.44], [1.86, 1.25, 3.28], [4.98, 12.19, 8.33], [13.93, 3.11, 8.04], [12.61, 11.39, 10.93], [4.86, 1.38, 8.16], [1.84, 4.53, 2.02], [13.18, 3.05, 2.34], [4.27, 13.61, 5.37], [1.17, 1.11, 10.7], [3.58, 6.98, 3.82], [0.04, 13.09, 13.02], [7.41, 7.76, 12.78], [8.81, 5.79, 10.18], [6.14, 8.15, 1.48], [11.03, 13.0, 5.15], [2.46, 7.04, 10.86], [10.01, 7.89, 1.01], [4.03, 8.66, 7.84], [10.35, 2.56, 10.6], [11.28, 9.45, 8.33], [11.83, 4.0, 5.29], [9.15, 2.12, 4.26], [0.67, 1.88, 14.25], [6.09, 12.45, 12.58], [14.31, 8.95, 12.55], [4.85, 9.65, 11.24], [2.64, 7.73, 0.3], [13.38, 8.65, 14.35], [5.88, 4.58, 11.69], [8.31, 6.44, 3.84], [3.4, 0.35, 12.88], [8.68, 0.28, 13.03], [10.88, 5.27, 13.02], [8.55, 7.59, 7.42], [8.97, 0.41, 7.91], [3.8, 10.54, 2.88], [13.33, 13.73, 1.99], [9.06, 4.43, 13.45], [1.34, 10.14, 5.6], [8.93, 3.95, 7.26]], "Sb": [[0.69, 13.26, 4.31], [1.7, 14.05, 0.18], [11.38, 4.76, 10.6], [7.77, 1.89, 6.32], [4.05, 6.54, 12.89], [3.83, 11.86, 11.7], [7.45, 3.88, 9.31], [11.41, 0.27, 3.45], [8.37, 8.63, 2.69], [9.57, 8.64, 11.99], [11.28, 4.48, 2.96], [13.73, 1.44, 12.26], [14.1, 3.26, 4.6], [3.79, 1.42, 4.59], [5.02, 11.01, 0.79], [7.56, 0.74, 2.86], [9.03, 11.71, 4.55], [10.63, 11.58, 9.4], [2.97, 10.83, 7.42], [3.32, 3.29, 0.47], [10.88, 1.91, 8.25], [12.6, 12.31, 0.1], [0.06, 0.72, 8.53], [0.96, 4.3, 9.67]], "Se": [[2.73, 11.16, 13.97], [2.26, 13.62, 6.45], [3.33, 2.45, 7.01], [14.04, 11.37, 5.99], [1.52, 10.55, 9.51], [6.21, 9.26, 5.14], [12.75, 6.22, 7.62], [8.68, 10.8, 10.92], [13.81, 4.16, 11.78], [10.06, 0.64, 0.23], [2.6, 4.4, 12.71], [5.08, 13.57, 1.56], [13.82, 10.35, 1.27], [5.73, 5.39, 6.25], [13.48, 0.64, 5.36], [4.13, 13.96, 9.26], [9.89, 9.81, 14.32], [6.88, 1.56, 13.26], [5.52, 2.7, 3.43], [13.52, 7.54, 5.87]]}}, "density": {"method": "The volume that VASP's r²SCAN+rVV10 gave after the learned potential's quench.", "known_error": "It was about 4% under the measured density in 32 chalcogenide glasses and films.", "g_per_cm3": 3.67}, "thermal_conductivity": {"method": "Calculated by the harmonic theory of Allen and Feldman, in r²SCAN+rVV10 without spin, by our plane-wave PAW DFT code. That relaxed the cell's atoms again at its volume, to 0.003 eV/Å, and found its force constants by perturbation theory, at 300 eV and Γ. They were interpolated to 4×4×4 wavevectors. The long-ranged forces of the Born charges are left out in this cell, where the filled and empty levels at that k-point, which may be a defect's, lie within 0.5 eV, and the levels there are smeared by 0.05 eV. A mode's diffusivity sums its couplings to the others by the heat flux, and we gave that sum's delta function a Gaussian's standard deviation of 0.47 meV, which is four spacings of the lower half of the modes. The modes have Bose–Einstein statistics, and the structure is frozen at every temperature. Anharmonicity, the long free paths of sound waves, any electrons' heat and a film's interfaces are left out.", "known_error": "It usually reads low, and it failed its check on changes. For about 35 chalcogenide glasses and films at room temperature, it gave a median of about 0.75 of the measured value, and 0.6 to 1.15 for eight in ten. Most bulk selenides read about 0.7, as did Ge₂Sb₂Te₅, the best-measured film, while one laboratory's films and two Te-rich glasses mostly read high. It followed the changes among bulk Ge–Ga–Se glasses, but among like tellurides it did worse than assuming none. Other temperatures are unchecked, and many such glasses soften or crystallise below 600 K.", "at_300_k_w_per_m_k": 0.145, "along_x_y_and_z_at_300_k_w_per_m_k": [0.137, 0.131, 0.166], "by_temperature_w_per_m_k": {"100 K": 0.127, "150 K": 0.136, "200 K": 0.141, "250 K": 0.143, "300 K": 0.145, "400 K": 0.146, "500 K": 0.147, "600 K": 0.147}}, "run_times": ["r²SCAN+rVV10 relaxation, perturbation theory and Allen–Feldman sums in our DFT code (102 atoms): 908 s on 16 vCPUs (AMD EPYC)."]}